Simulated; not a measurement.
{"series": "Core levels of the products of the adsorption of oxidants on Si(100)-(2×1), with one Cl on each dimer atom", "what_changes": "the oxidant", "about": "These values are gathered from the members' own records, and the series may have further members that aren't given here. A pair of members is compared in the methods that have both. The methods disagree on it if two put it in opposite orders, each by more than any stated margin, and it's otherwise too close to tell if one is within that margin. Signs are counted likewise. A percentage is null where the mean size is within the margin. Agreement between methods doesn't show that they're right.", "quantities": [{"quantity": "O 1s binding energy from the clean face's vacuum level, in eV", "methods_and_checks": ["Plane-wave PAW DFT in VASP 6.6.1, as the difference of total energies with and without a core hole, corrected on a surface for the hole's periodic images. Each functional takes the same structure, which r²SCAN+rVV10 in our DFT code relaxed, mostly from a learned potential's proposal. Each element's binding energies are tied to one measured line, so the functionals' agreement on their size shows little, and it's their changes between members that test them. The runs have a frozen core, and on our test molecules r²SCAN's 2p shifts of Al, Si, P and S were on average 6 to 7% larger than all-electron PySCF's, by up to 0.6 eV, and some metals' were off by as large a share or more. A small shift whose initial- and final-state parts nearly cancel can be off by a larger one. A member with unlike atoms of an element gives the sort that its note names. Unless the quantity names an element, that atom can be of another element from one member to the next, as the one that binds comes first. Outside metals each face has its own zero, its vacuum level, so a change of binding energy between faces includes that of their potentials, and spectra wouldn't show it as it stands. Members can differ in their site and coverage, and their own records have the known errors."], "members": [{"member": "H2O2", "note": "1s of O, bonded to 2 Si of the surface", "r²SCAN": 537.01, "HSE06": 536.97, "PBEsol": 536.98}, {"member": "N2O", "note": "1s of O, bonded to 2 Si of the surface", "r²SCAN": 537.07, "HSE06": 537.03, "PBEsol": 537.03}], "agreement": {"margin": 0.1, "all methods": {"on_each_member's_sign": {"agree": 2, "disagree": 0}, "on_each_pair's_order": {"agree": 0, "disagree": 0, "too_close_to_tell": 1}}, "HSE06 against r²SCAN": {"on_each_member's_sign": {"agree": 2, "disagree": 0}, "on_each_pair's_order": {"agree": 0, "disagree": 0, "too_close_to_tell": 1}, "mean_difference": -0.04, "mean_absolute_difference_as_percent_of_the_mean_size": 0.0, "mean_absolute_difference_in_changes_between_members_as_percent_of_their_mean_size": null}, "PBEsol against r²SCAN": {"on_each_member's_sign": {"agree": 2, "disagree": 0}, "on_each_pair's_order": {"agree": 0, "disagree": 0, "too_close_to_tell": 1}, "mean_difference": -0.035, "mean_absolute_difference_as_percent_of_the_mean_size": 0.0, "mean_absolute_difference_in_changes_between_members_as_percent_of_their_mean_size": null}}}, {"quantity": "shift of the named atom's line from the free molecule's, in eV", "methods_and_checks": ["Plane-wave PAW DFT in VASP 6.6.1, as the difference of total energies with and without a core hole, corrected on a surface for the hole's periodic images. Each functional takes the same structure, which r²SCAN+rVV10 in our DFT code relaxed, mostly from a learned potential's proposal. Each element's binding energies are tied to one measured line, so the functionals' agreement on their size shows little, and it's their changes between members that test them. The runs have a frozen core, and on our test molecules r²SCAN's 2p shifts of Al, Si, P and S were on average 6 to 7% larger than all-electron PySCF's, by up to 0.6 eV, and some metals' were off by as large a share or more. A small shift whose initial- and final-state parts nearly cancel can be off by a larger one. A member with unlike atoms of an element gives the sort that its note names. Unless the quantity names an element, that atom can be of another element from one member to the next, as the one that binds comes first. Outside metals each face has its own zero, its vacuum level, so a change of binding energy between faces includes that of their potentials, and spectra wouldn't show it as it stands. Members can differ in their site and coverage, and their own records have the known errors."], "members": [{"member": "H2O2", "note": "1s of O, bonded to 2 Si of the surface; counted from free H2O2's O bonded to H and O", "r²SCAN": -3.86, "HSE06": -3.92, "PBEsol": -3.99}, {"member": "N2O", "note": "1s of O, bonded to 2 Si of the surface; counted from free N2O's O bonded to N", "r²SCAN": -4.74, "HSE06": -4.65, "PBEsol": -4.79}], "agreement": {"margin": 0.1, "all methods": {"on_each_member's_sign": {"agree": 2, "disagree": 0}, "on_each_pair's_order": {"agree": 1, "disagree": 0}}, "HSE06 against r²SCAN": {"on_each_member's_sign": {"agree": 2, "disagree": 0}, "on_each_pair's_order": {"agree": 1, "disagree": 0}, "mean_difference": 0.015, "mean_absolute_difference_as_percent_of_the_mean_size": 1.7, "mean_absolute_difference_in_changes_between_members_as_percent_of_their_mean_size": 17.0}, "PBEsol against r²SCAN": {"on_each_member's_sign": {"agree": 2, "disagree": 0}, "on_each_pair's_order": {"agree": 1, "disagree": 0}, "mean_difference": -0.09, "mean_absolute_difference_as_percent_of_the_mean_size": 2.1, "mean_absolute_difference_in_changes_between_members_as_percent_of_their_mean_size": 9.1}}}, {"quantity": "shift from the substrate's own line, of a surface atom that the species has changed, in eV", "methods_and_checks": ["Plane-wave PAW DFT in VASP 6.6.1, as the difference of total energies with and without a core hole, corrected on a surface for the hole's periodic images. Each functional takes the same structure, which r²SCAN+rVV10 in our DFT code relaxed, mostly from a learned potential's proposal. Each element's binding energies are tied to one measured line, so the functionals' agreement on their size shows little, and it's their changes between members that test them. The runs have a frozen core, and on our test molecules r²SCAN's 2p shifts of Al, Si, P and S were on average 6 to 7% larger than all-electron PySCF's, by up to 0.6 eV, and some metals' were off by as large a share or more. A small shift whose initial- and final-state parts nearly cancel can be off by a larger one. A member with unlike atoms of an element gives the sort that its note names. Unless the quantity names an element, that atom can be of another element from one member to the next, as the one that binds comes first. Outside metals each face has its own zero, its vacuum level, so a change of binding energy between faces includes that of their potentials, and spectra wouldn't show it as it stands. Members can differ in their site and coverage, and their own records have the known errors."], "members": [{"member": "H2O2", "note": "2p3/2 of surface Si bonded to Cl and 2 Si, and to O of the species", "r²SCAN": 1.67, "HSE06": 1.64, "PBEsol": 1.49}, {"member": "N2O", "note": "2p3/2 of surface Si bonded to Cl and 2 Si, and to O of the species", "r²SCAN": 1.71, "HSE06": 1.68, "PBEsol": 1.53}], "agreement": {"margin": 0.1, "all methods": {"on_each_member's_sign": {"agree": 2, "disagree": 0}, "on_each_pair's_order": {"agree": 0, "disagree": 0, "too_close_to_tell": 1}}, "HSE06 against r²SCAN": {"on_each_member's_sign": {"agree": 2, "disagree": 0}, "on_each_pair's_order": {"agree": 0, "disagree": 0, "too_close_to_tell": 1}, "mean_difference": -0.03, "mean_absolute_difference_as_percent_of_the_mean_size": 1.8, "mean_absolute_difference_in_changes_between_members_as_percent_of_their_mean_size": null}, "PBEsol against r²SCAN": {"on_each_member's_sign": {"agree": 2, "disagree": 0}, "on_each_pair's_order": {"agree": 0, "disagree": 0, "too_close_to_tell": 1}, "mean_difference": -0.18, "mean_absolute_difference_as_percent_of_the_mean_size": 10.7, "mean_absolute_difference_in_changes_between_members_as_percent_of_their_mean_size": null}}}]}